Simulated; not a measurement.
{"formula": "SrPdAl", "space_group": "Pbcm", "property": "optical response and colour of a metal", "method": {"name": "r²SCAN", "program": "dft", "known_error": "In our tests on 21 metals, its reflectance near 633 nm missed the measured one by 4 percentage points in the median, but by 19 to 28 in copper, TiN and AuAl₂, and in an earlier test by 38 in VN."}, "notes": ["The spectrum is that of independent particles, without local fields or spin–orbit coupling. The free electrons' damping isn't calculated, but taken as 0.1 eV. The transitions between bands are smeared by 0.1 eV, and their lifetimes, which would smooth peaks and dips, are left out.", "A reflectance is a flat surface's at normal incidence, and the colour is that of its mirror reflection in daylight. They and ε are means over polarisations. The film is free-standing and has that mean ε, and the sunlight is AM1.5G. The sphere is far smaller than the wavelength, and a value for a range is a mean over photon energy.", "The lowest plasmon is taken as the first energy at which ε₁ rises through zero with an ε₂ under 2, or under 5 if that zero is sharp. The strongest peak of energy loss can lie far higher. Over 8 eV ε₁ often grazes zero, so the plasmon can be many eV wide, and another zero could have counted. Its energy hasn't been tested against measurement."], "caution": "The crystal's structure or ground state is in some doubt; see the notes after the results.", "structure": {"cell": {"a": 6.09, "b": 7.95, "c": 5.726}, "sites": [["Sr", "4d", 0.1379, 0.0944, 0.25], ["Pd", "4d", 0.3792, 0.4791, 0.25], ["Al", "4c", 0.5913, 0.25, 0]], "relaxed_in": "r²SCAN", "starting_structure": "a calculated one, made by putting other elements into a structure from the Materials Project or the Crystallography Open Database and relaxing it with the learned potential PET-OMat"}, "values": {"unscreened_plasma_energy_of_free_electrons_eV": 3.25, "least_unscreened_plasma_energy_over_polarisations_eV": 1.91, "polarisation_of_plasmon_and_onset": "along b", "lowest_plasmon_eV": 8.71, "interband_onset_eV": null, "reflectance_percent": {"450 nm": 55, "550 nm": 60, "633 nm": 60, "650 nm": 60}, "permittivity_at_633_nm": {"ε1": -5.6, "ε2": 18}, "interband_ε2": {"0.5 eV": 58, "0.75 eV": 38, "1 eV": 29, "1.25 eV": 23, "1.5 eV": 19, "2 eV": 17, "3 eV": 6.2, "5 eV": 4.9}, "plasmonic_quality_−ε1/ε2_at_633_nm": 0.31, "colour_CIELAB": {"L*": 82, "a*": -2, "b*": 5, "C*": 5}, "sunlight_absorbed_by_an_opaque_piece_percent": 42, "daylight_through_a_10_nm_film_percent": 30, "width_of_hyperbolic_range_eV": 0.0, "absorption_of_a_small_sphere_in_water_um2_per_um3": {"400 to 700 nm": 26, "700 to 1350 nm": 5.4}, "mean_interband_ε2_from_800_to_2500_nm": 31}, "ground_state": {"method": "r²SCAN", "program": "dft", "energy_above_hull_meV_per_atom": 13, "magnetic_order": "none"}, "notes_on_the_results": {"notes": ["The free electrons' plasma energy is 3.25 eV (1.9 along a, 4.4 along b and 2.9 along c). The plasmon is given for light polarised along b, where the crystal conducts best. That polarisation's ε₁ first rises through zero at 7.26 eV, but with an ε₂ of 2.5 that is too damped to count as a plasmon. With such a loss a zero counts only if its width is under a fifth of its energy, and this one's width is 5.64 eV. The lowest zero that is sharp, or has little loss, is the plasmon at 8.71 eV.", "For light polarised along b, the ε₂ of the transitions between bands is already over 1 at 0.3 eV, the lowest energy that is looked at, so no onset is given. A clear window, in which it stays under 1 just above the plasmon, is looked for only where the plasmon lies under 5 eV.", "At 633 nm, by axis, ε is 1.6 + 18i along a, −12 + 16i along b and −6.3 + 19i along c. Depending on the polarisation, it reflects 51% along a, 68% along b and 60% along c, a contrast of 17 points.", "The absorption of a small sphere of it in water has no strong, clear peak between 0.5 and 5 eV, but rises to 88 μm² per μm³ by 5 eV. The sphere's plasmon needs ε₁ near −3.5 and a small ε₂.", "From 0.56 eV to 2.20 eV, ε₁ is negative for one polarisation and positive for another, and that is the widest of several such stretches. But to count as hyperbolic it has to be larger in size than ε₂ in both, and no such range is 0.05 eV wide. Within that stretch it comes nearest at 1.56 eV, where ε is 12 + 16i along a, −13 + 22i along b and −3.6 + 21i along c.", "The remaining notes are on the crystal's structure and ground state.", "Learned potentials relaxed some other structures of this formula and put them higher, and DFT didn't calculate them, so one may still be lower."]}, "run_times": {"this_property": ["r²SCAN single point with independent-particle optics (12 atoms, 240 k-points, 120-point k-mesh for the optics, 182 bands, k·p interpolation between the k-points): 98 s on 4 vCPUs (AMD EPYC)."]}}